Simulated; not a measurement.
{"formula": "Zr2Ni15Zn2", "space_group": "R-3m", "property": "magnetocrystalline anisotropy and orbital moments", "method": {"name": "r²SCAN with spin–orbit coupling, in the projected form, by second variation, summed by tetrahedra, without the spins' canting", "program": "dft", "known_error": "On 20 ferromagnetic metals in our tests, given their measured structures and orders, it had the measured easy direction for 16 and the anisotropy constant within a factor of two for 10, but another order can reverse its sign. r²SCAN has no unique form for spins that can tilt. On 60 random magnets with small cells, in the DFT code but with smearing, older PAW data and coarser k-meshes, the spin–orbit part in its multicollinear form, which we trust less, differed from the projected form's by a median of 21%, and had the other sign for 6."}, "notes": ["The anisotropy field is 2K/M, the magnetic hardness is √(K/μ₀M²), and the bound on the energy product is for a coercivity as large as that field.", "The anisotropy is for 0 K, and includes the dipolar energy. We haven't tested the orbital moments against measurements.", "An element's sites are numbered as they come in the structure."], "caution": "The crystal's structure or ground state is in some doubt; see the notes after the results.", "values": {"anisotropy_constant_MJ_per_m3": 0.21, "anisotropy_energy_meV_per_magnetic_atom": 0.02, "easy_axis": "c", "direction_is_clear_of_the_k_point_error": true, "anisotropy_field_T": 2.1, "magnetic_hardness_parameter": 2.06, "bound_on_the_energy_product_kJ_per_m3": 13, "spin_magnetisation_T": 0.25, "orbital_moments_μB": {"spins along c": {"Zr": -0.005, "Ni1": 0.027, "Ni2": 0.021, "Ni3": 0.027}, "spins along a": {"Zr": -0.006, "Ni1": 0.027, "Ni2": 0.029, "Ni3": 0.026}}}, "structure": {"cell": {"a": 8.119, "c": 11.967}, "sites": [["Zr", "6c", 0, 0, 0.3485], ["Ni", "9d", 0.5, 0, 0.5], ["Ni", "18f", 0.3086, 0, 0], ["Ni", "18h", 0.1647, 0.8353, 0.4892], ["Zn", "6c", 0, 0, 0.1007]], "relaxed_in": "r²SCAN", "starting_structure": "a calculated one from the Alexandria database"}, "ground_state": {"method": "r²SCAN", "program": "dft", "energy_above_hull_meV_per_atom": 67, "magnetic_order": "ferromagnetic"}, "notes_on_the_results": {"notes": ["Spin–orbit coupling is added to the collinear state by second variation. In r²SCAN the spin moments within atomic spheres are Zr −0.09, Ni1 0.40, Ni2 0.37, Ni3 0.42 μB.", "The easy axis is c. Spins at right angles to it, along a, cost 0.0201 meV per magnetic atom more, so K = 0.212 MJ/m³, to within about 0.037 from the k-points and how they are summed.", "In meV per magnetic atom, the energy along a less that along c is made of +0.0164 from spin–orbit coupling in second variation with smearing, +0.0032 from removing the smearing and +0.0005 from the dipolar fields between the atoms (without a sample's shape). Half the change in each element's spin–orbit energy is Zr −0.0016, Ni +0.0184, Zn −0.0005. That splits what two elements cause together equally between them, and would add up to the first part if second order were exact.", "Orbital moments are means over a site's atoms, projected on orthogonalised (Löwdin) atomic orbitals, in second variation, and positive where parallel to the atom's spin.", "The dipolar part is summed over the spin density of the run without spin–orbit coupling. It leaves out each atom's field on itself, taking an atom to be all the points that lie nearest to it.", "In its projected form, r²SCAN sees the spin density only along the direction that is being tested, so a tilt of the spins away from that direction has no exchange field. Symmetry lets the spins cant when they lie along some of these directions. The projected form leaves out the energy of that canting, which can exceed the whole anisotropy, and reverse its sign.", "The finest k-mesh has 1,400 points. The directions' energies are summed on it by tetrahedra, which have no smearing but converge more slowly with the k-mesh. The density, the spin and orbital moments and the elements' shares have a Gaussian smearing of 0.1 eV. The PAW data and the cutoff, of 528 eV, are the defaults of the DFT code.", "The remaining notes are on the crystal's structure and ground state.", "DFT often gives a metal weak moments that the real one lacks, so this one's may not be real."]}, "run_times": {"this_property": ["r²SCAN single point (19 atoms, 175 k-points, spin-polarised): 56 s on 8 vCPUs (Intel Xeon).", "NumPy and SciPy, dipolar sum over the spin density: 15 s on 8 vCPUs (Intel Xeon).", "r²SCAN single point with force-theorem magnetic anisotropy, continued from the converged state (19 atoms, 175 k-points, 1,400-point k-mesh for the non-self-consistent bands, spin-polarised): 11 min on 8 vCPUs (Intel Xeon).", "Together these used 1.7 vCPU-hours."]}}